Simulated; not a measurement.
{"formula": "Ba2CuUS5", "space_group": "Cmc2_1", "property": "altermagnetism and spin splitting", "method": {"name": "r²SCAN+rVV10", "program": "dft", "known_error": "Its classing of a given order agreed with a second analysis for all 137 antiferromagnets in our tests, so it is as sure as the calculated order and structure."}, "notes": ["The values leave out spin–orbit coupling.", "The remaining notes are on the crystal's structure and ground state.", "A partly filled 5f shell has several states in r²SCAN, and a calculation can end in one that is up to 0.1 eV per atom above the lowest, with another gap and another ranking of the magnetic orders.", "The moments on uranium are the spins alone, without the orbital moment, which opposes the spin and is usually as large or larger. The real moments on uranium, and their order, may be quite different, or they may vanish.", "r²SCAN puts the filled 5f levels of uranium too high and the empty ones too low, so the real gap may be much wider than r²SCAN's.", "The ground state's band edges weren't searched for again with spin–orbit coupling, so its gap with that may be too wide. The ground state's two gaps alone don't show whether spin–orbit coupling has inverted the bands.", "r²SCAN+rVV10 can choose the wrong magnetic order, or give one to a crystal that really has none."], "structure": {"cell": {"a": 4.103, "b": 17.442, "c": 12.753}, "sites": [["Ba", "4a", 0, 0.1133, 0], ["Ba", "4a", 0, 0.1171, 0.361], ["Cu", "4a", 0, 0.4355, 0.2676], ["U", "4a", 0, 0.1935, 0.6735], ["S", "4a", 0, 0.0481, 0.6772], ["S", "4a", 0, 0.3004, 0.0358], ["S", "4a", 0, 0.3057, 0.3126], ["S", "4a", 0, 0.3409, 0.6794], ["S", "4a", 0, 0.4999, 0.4218]], "relaxed_in": "r²SCAN+rVV10", "starting_structure": "a calculated one from the Alexandria database"}, "values": {"is_altermagnet": false, "largest_spin_moment_within_a_sphere_μB": 1.24, "best_other_order_less_best_altermagnet_meV_per_magnetic_atom": -3.0}, "ground_state": {"method": "r²SCAN+rVV10", "program": "dft", "energy_above_hull_meV_per_atom": 7, "magnetic_order": "antiferromagnetic"}, "notes_on_the_results": {"notes": ["In the calculated order, spins are opposed in all of the U–U pairs at 4.10 Å. The real crystal's pattern can be another.", "It isn't an altermagnet, since a translation takes one spin's atoms to the other's, which makes the two spins' bands the same at every k-point. Of the orders that were searched, the best altermagnet lies 3 meV per U higher. That compares the best order of each sort on the structure and k-points of the search's rougher runs, and so leaves out what each gains by relaxing."]}}